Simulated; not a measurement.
{"formula": "AlAsS3", "space_group": "C2/m", "property": "effective masses", "method": {"name": "r²SCAN+rVV10 without spin–orbit coupling or phonons, as the bare bands' conductivity masses, averaged over each edge's carriers at 300 K", "program": "The DFT code and BoltzTraP2 26.3.1", "known_error": "In our tests against HSE06 with spin–orbit coupling, r²SCAN's mean masses were 8% off for the electrons of 12 semiconductors and 13% off for the holes of nine, which were mostly too light."}, "notes": ["A carrier's mass is the harmonic mean over directions.", "The distance to the next band is the least at one k-point, among the states within 0.1 eV of the edge.", "Coordinates of k are in the reciprocal axes of the conventional cell.", "The remaining notes are on the crystal's structure and ground state.", "The gap in r²SCAN+rVV10 is typically 20 to 30% too narrow, by our tests."], "caution": "The crystal's structure or ground state is in some doubt; see the notes after the results.", "structure": {"cell": {"a": 16.665, "b": 3.334, "c": 9.587, "beta": 119.71}, "sites": [["Al", "4i", 0.163, 0, 0.4068], ["As", "4i", 0.4462, 0, 0.2513], ["S", "4i", 0.136, 0, 0.922], ["S", "4i", 0.2969, 0, 0.3947], ["S", "4i", 0.4272, 0, 0.7863]], "relaxed_in": "r²SCAN+rVV10", "starting_structure": "a calculated one from the Alexandria database"}, "values": {"electron_mass_mₑ": 0.38, "electron_masses_by_direction_mₑ": {"along b": 0.15, "at 3° from the normal to the bc plane": 0.89, "at 3° from c": 4.6}, "electron_density_of_states_mass_mₑ": 0.83, "effective_density_of_conduction_states_at_300_K_per_cm3": 1.9e+19, "conduction_bottom_at": "zone-boundary point k = (1, 0, −0.5)", "distance_to_the_next_conduction_band_eV": 0.38, "hole_mass_mₑ": 0.98, "hole_masses_by_direction_mₑ": {"along b": 0.38, "at 17° from [10−1]": 3.0, "at 17° from [101]": 11}, "hole_density_of_states_mass_mₑ": 5.9, "effective_density_of_valence_states_at_300_K_per_cm3": 3.6e+20, "valence_top_at": "zone-boundary point k = (1, 0, −0.5)", "distance_to_the_next_valence_band_eV": 0.02}, "ground_state": {"method": "r²SCAN+rVV10", "program": "dft", "energy_above_hull_meV_per_atom": 91, "magnetic_order": "none"}, "notes_on_the_results": {"notes": ["The remaining notes are on the crystal's structure and ground state.", "The crystal's relaxation moved far from the starting structure.", "Another structure of this formula, one from Alexandria in space group C2/m too but with its atoms arranged differently, lies 41 meV per atom below the crystal."]}, "run_times": {"this_property": ["r²SCAN+rVV10 single point with band energies, 5 runs (10 atoms, 40 k-points): from 7 s (bands at 69 k-points) to 9 s (bands at 320 k-points) on 16 vCPUs (AMD EPYC), summing to 42 s.", "r²SCAN+rVV10 single point with band energies (10 atoms, 40 k-points, bands at 1 k-point): 4 s on 4 vCPUs (AMD EPYC).", "BoltzTraP2, band interpolation and Boltzmann transport (10 atoms, 6 bands, 574 irreducible k-points): 5 s on 4 vCPUs (AMD EPYC).", "Together these used 12 vCPU-minutes."]}}